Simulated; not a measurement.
{"formula": "Yb3Re2O10", "space_group": "C2/m", "property": "relaxed structure and formation energy", "method": {"name": "r²SCAN", "program": "dft", "known_error": "On oxides and halides in our tests, it missed measured formation enthalpies by 0.07 eV per atom and volumes by 1% on average. Its competing phases and elements may have used any of our builds. Put on one zero, their energies agreed within 0.13 meV per atom in nine of ten, but about one magnetic run in fifty ended in another state."}, "notes": ["A learned potential took the relaxation's first steps, and DFT finished it. No distortion of lower symmetry was looked for, except any that an order of spins or orbitals brings, so the crystal may be unstable against one.", "The values with spin–orbit coupling rest on a further run, with no atom moved and the spins started along c. All the others leave it out.", "The hull is built from a list of measured and predicted phases of these elements, in the same method. Most of those were relaxed by a learned potential and then loosely by DFT, which in a few left the potential's cell as it was.", "In our tests the cohesive energies of 22 transition metals missed by 0.4 eV per atom on average, and a compound carries its elements' errors in proportion.", "The states at the Fermi level are averaged over about 0.1 eV.", "A label such as Yb1 counts that element's sites, in the structure's order.", "The formation energy is relative to fcc Yb, hcp Re and O₂ molecules.", "Our list of phases has no other structure of this formula, so none was compared.", "r²SCAN binds trivalent Yb too weakly, by about 0.6 eV for each Yb atom beyond its usual error, and divalent YbCl₂ by 0.4, in our tests against measurement. It also puts Yb's filled 4f levels too high, which narrows the gap of a compound of divalent Yb or closes it.", "r²SCAN can give a metal moments that are too large, or that the real one lacks, and can choose the wrong order."], "caution": "Some of these results are doubtful; see the notes after them.", "values": {"formation_energy_eV_per_atom": -2.584, "energy_above_hull_meV_per_atom": 61, "cohesive_energy_eV_per_atom": 5.89, "band_gap_eV": 0.0, "states_at_fermi_level_per_eV_per_atom": 0.94, "unenhanced_sommerfeld_coefficient_mJ_per_K2_per_mol_of_atoms": 2.22, "density_g_per_cm3": 9.68, "volume_Å3_per_atom": 12.03, "magnetic_order": "ferromagnetic", "kind_of_order_is_decided_in_this_method": false, "net_moment_μB_per_formula_unit": 2.0, "formation_energy_with_spin_orbit_eV_per_atom": -2.588, "band_gap_with_spin_orbit_eV": 0.0, "states_at_fermi_level_with_spin_orbit_per_eV_per_atom": 0.98, "dimensions_of_bonding": 3, "is_polar": false, "nearest_neighbours_Å": {"Re–O": 1.83, "Yb–O": 2.26}, "neighbours": {"Yb1": "8 O (6 at 2.35 and 2 at 2.43 Å) [YbO₈ cube]", "Yb2": "8 O (6 at 2.26 to 2.51 and 2 at 2.82 Å) [2 more O at 3.11 Å]", "Re": "6 O at 1.83 to 2.08 Å and 1 Re at 2.59 Å [ReO₆ octahedron, uneven bonds, angles 83 to 100°]", "O1": "1 Re at 1.89 Å and 3 Yb (2 at 2.34 and 1 at 2.35 Å)", "O2": "1 Re at 1.97 Å and 2 Yb at 2.26 Å", "O3": "2 Re at 1.94 and 2.08 Å (80° apart) and 1 Yb at 2.43 Å", "O4": "1 Re at 1.83 Å and 3 Yb (1 at 2.35, 1 at 2.51 and 1 at 2.82 Å)"}, "shortest_distances_of_other_pairs_Å": {"Yb–Re": 3.32, "Yb–Yb": 3.63}, "lowest_mixture_of_other_formulas": [{"formula": "Yb5Re2O12", "space_group": "C2/m", "share_of_atoms": 0.422, "formation_energy_eV_per_atom": -2.924, "structure_is_by_analogy": true}, {"formula": "ReO3", "space_group": "Pm-3m", "share_of_atoms": 0.296, "formation_energy_eV_per_atom": -1.765, "structure_is_from": "the Materials Project"}, {"formula": "Yb6ReO12", "space_group": "R-3", "share_of_atoms": 0.281, "formation_energy_eV_per_atom": -3.156, "structure_is_by_analogy": true}], "energy_above_that_mixture_meV_per_atom": 61}, "structure": {"cell": {"a": 7.604, "b": 7.39, "c": 6.957, "beta": 112.62}, "sites": [["Yb", "2a", 0, 0, 0], ["Yb", "4h", 0, 0.2543, 0.5], ["Re", "4i", 0.3636, 0, 0.8171], ["O", "4i", 0.0942, 0, 0.7155], ["O", "4i", 0.3332, 0, 0.5228], ["O", "4i", 0.3414, 0, 0.0856], ["O", "8j", 0.1202, 0.2553, 0.2105]], "relaxed_in": "r²SCAN", "before_relaxation": {"source": "a guess, made by putting other elements into another crystal's structure, and relaxing or resizing it with learned potentials", "space_group": "C2/m", "cell": {"a": 7.582, "b": 7.358, "c": 6.974, "beta": 112.85}, "sites": [["Yb", "2a", 0, 0, 0], ["Yb", "4h", 0, 0.2525, 0.5], ["Re", "4i", 0.3642, 0, 0.8174], ["O", "4i", 0.0899, 0, 0.7141], ["O", "4i", 0.3379, 0, 0.5251], ["O", "4i", 0.3409, 0, 0.0872], ["O", "8j", 0.1251, 0.2512, 0.214]]}}, "notes_on_the_results": {"notes": ["Through its 8 O, Yb1 shares edges with 4 Yb and 2 Re, and corners with 4 Yb and 6 Re. Through its 8 O, Yb2 shares edges with 6 Yb and 4 Re, and corners with 2 Yb. Through its 6 O, Re shares edges with 5 Yb and 1 Re, and corners with 3 Yb.", "The relaxed crystal is itself among the listed phases, one built by analogy with a form of Pr₃Re₂O₁₀.", "The magnetic order is undecided, since the lowest states are too close to rank with confidence.", "With an open 4f shell on Yb, the crystal may really have a gap: in our tests r²SCAN left none in NaYbS₂, to which HSE06 gave 2.2 eV."]}, "run_times": {"relaxation_and_ground_state": ["The learned potential PET-MAD, first guess at the structure, which DFT may not use (15 atoms): 14 s on 4 vCPUs (AMD EPYC).", "r²SCAN single point, 9 runs (15 atoms): from 9 s (96 k-points, light settings) to 1.7 min (96 k-points, spin-polarised, light settings) on 4 vCPUs (Intel Xeon), summing to 5.5 min.", "r²SCAN single point, 11 runs (spin-polarised): from 8 s (30 atoms, 48 k-points, light settings) to 4.2 min (30 atoms, 242 k-points) on 16 vCPUs, summing to 8.1 min.", "r²SCAN relaxation (15 atoms, 243 k-points, spin-polarised, 9 steps): 41 s on 16 vCPUs (Intel Xeon).", "r²SCAN single point with band energies, 3 runs (15 atoms, 484 k-points, spin-polarised): from 50 s (bands at 15 k-points) to 72 s (bands at 339 k-points) on 16 vCPUs (Intel Xeon), summing to 3.0 min.", "r²SCAN single point with density of states (15 atoms, 96 k-points, 768-point k-mesh for the density of states, spin-polarised): 12 s on 16 vCPUs (AMD EPYC).", "r²SCAN+SOC single point with density of states (15 atoms, 96 k-points, 768-point k-mesh for the density of states): 41 s on 16 vCPUs (AMD EPYC).", "Together these used 3.8 vCPU-hours."]}}